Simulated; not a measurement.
{"formula": "Cs2SnBr6", "space_group": "Fm-3m", "property": "the band gap in the modified Becke–Johnson potential, a semilocal stand-in for a hybrid", "method": {"name": "the mBJ potential, starting from the crystal as relaxed in r²SCAN+rVV10", "program": "VASP 6.6.1", "run_in": "mBJ", "in_general": "Tran and Blaha's potential (2009) is made for gaps. It is self-consistent on the ground state's structure and magnetic order, without spin–orbit coupling. In our tests against measured gaps, it erred by 0.2 eV without bias for 29 common s–p semiconductors, where r²SCAN was 0.55 too low. mBJ averaged 0.7 too low for wide-gap insulators, 0.4 for empty d shells and 1.3 for copper(I). Open d shells can be far off. VASP gives the potential and its levels, and our own scripts find the band edges.", "caveats": ["The authors of mBJ fitted its two parameters to the measured band gaps of 23 solids, and this crystal may have been among them."]}, "values": {"band_gap_in_mBJ_in_eV": 2.38, "excess_of_the_least_direct_gap_over_the_band_gap_in_mBJ_in_eV": 0}, "structure": {"cell": {"a": 10.778}, "sites": [["Cs", "8c", 0.25, 0.25, 0.25], ["Sn", "4a", 0, 0, 0], ["Br", "24e", 0.2434, 0, 0]], "relaxed_in": "r²SCAN+rVV10", "starting_structure": "a calculated one from the Materials Project"}, "notes_on_the_results": {"notes": ["Band gap in mBJ, by VASP, on the structure that r²SCAN+rVV10 gave: 2.38 eV, direct, at Γ.", "The potential's strength c, which follows from the cell's mean of |∇ρ|/ρ, is 1.32. Becke and Johnson's own potential has c = 1.", "Band gap in r²SCAN+rVV10 itself, by our DFT code in the ground state: 1.66 eV, direct, at Γ."]}, "run_times": {"this_calculation": ["VASP, mBJ ground state and band-edge search (9 atoms, 3×3×3 k-mesh): 3.7 min on 16 vCPUs (Intel Xeon)."]}}